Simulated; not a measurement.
{"formula": "LaZnAsN", "space_group": "P6_3mc", "property": "band gap", "method": {"name": "HSE06, without phonons or spin–orbit coupling", "program": "dft", "known_error": "In our tests HSE06 left no gap in two magnets that are measured to have one of about 1 eV or more."}, "notes": ["The calculation keeps the crystal's symmetry, so it could miss a gap that needs orbitals or charges to order, or atoms to pair."], "caution": "The crystal's structure or ground state is in some doubt; see the notes after the results.", "structure": {"cell": {"a": 4.02, "c": 11.683}, "sites": [["La", "2b", "1/3", "2/3", 0], ["Zn", "2a", 0, 0, 0.2143], ["As", "2b", "1/3", "2/3", 0.2953], ["N", "2a", 0, 0, 0.049]], "relaxed_in": "r²SCAN", "starting_structure": "a calculated one from the Alexandria database"}, "values": {"band_gap_eV": 0.0, "sizes_of_the_largest_moments_within_atomic_spheres_μB": {"N": 0.2, "As": 0.17}}, "ground_state": {"method": "r²SCAN", "program": "dft", "energy_above_hull_meV_per_atom": 88, "band_gap_eV": 0.0, "magnetic_order": "ferromagnetic", "kind_of_order_is_decided_in_this_method": false}, "notes_on_the_results": {"notes": ["Neither spin has a gap at the Fermi level in HSE06.", "The remaining notes are on the crystal's structure and ground state.", "The magnetic order is undecided, since the lowest states are too close to rank with confidence. DFT often gives a metal weak moments that the real one lacks, so this one's may not be real."]}, "run_times": {"this_property": ["HSE06 single point with band energies (8 atoms, 147 k-points, bands at 9 k-points, spin-polarised): 2.5 min on 16 vCPUs (Intel Xeon)."]}}